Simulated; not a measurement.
{"formula": "Ba2LaCu3O6", "space_group": "P4/mmm", "property": "magnetic moments under pressure", "method": {"name": "r²SCAN, from cells of slightly less and more volume with the shape and atoms relaxed, at 0 K", "program": "dft", "known_error": "In our tests of r²SCAN on three strongly magnetic metals, the net moment's fall with pressure was within 12% of the measured one in two of them, but three times too small in YFe₂, and in 29 crystals whose d ln m/d ln V was 1 or more, another meta-GGA found no magnetic order in half, and typically differed by a factor of two in the rest."}, "notes": ["The remaining notes are on the crystal's structure and ground state.", "Without a U, r²SCAN can turn an insulating oxide or halide with moments into a metal.", "r²SCAN can give a metal moments that are too large, or that the real one lacks, and can choose the wrong order."], "caution": "Some of these results are doubtful; see the notes after them.", "structure": {"cell": {"a": 3.908, "c": 11.96}, "sites": [["Ba", "2g", 0, 0, 0.3105], ["La", "1a", 0, 0, 0], ["Cu", "1d", 0.5, 0.5, 0.5], ["Cu", "2h", 0.5, 0.5, 0.1491], ["O", "2h", 0.5, 0.5, 0.3499], ["O", "4i", 0, 0.5, 0.1329]], "relaxed_in": "r²SCAN", "starting_structure": "a calculated one from the Materials Project"}, "values": {"log_moment_slope_with_log_volume": null, "hydrostatic_bulk_modulus_GPa": 96.4}, "ground_state": {"method": "r²SCAN", "program": "dft", "energy_above_hull_meV_per_atom": 0, "magnetic_order": "antiferromagnetic"}, "notes_on_the_results": {"notes": ["With 2% less and more volume (steps of 0.02 in ln V), and the shape and atoms relaxed, in the same magnetic order, the pressure changes by +2.06 and −1.80 GPa, which is a bulk modulus of 96.4 GPa. Each 1% of volume changes a by 0.22% and c by 0.57%.", "The integral of the spin density's size, which is 0.11 μB per atom, changes by +0.71% when squeezed and by −1.77% when stretched. Those make no single slope, as where the spin state changes. The squeezed side alone gives a d ln m/d ln V of −0.36 and the stretched side −0.89, and neither counts as a result."]}, "run_times": {"this_property": ["r²SCAN relaxation in a fixed cell, 5 runs (24 atoms, 294 k-points, spin-polarised): from 39 s (1 step) to 97 s (5 steps) on 16 vCPUs (AMD EPYC), summing to 6.2 min."]}}